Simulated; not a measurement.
{"formula": "SrMg9Ga2", "space_group": "I4_1/amd", "property": "orbital make-up of the electronic states", "method": {"name": "r²SCAN, with Löwdin's projections of the states", "program": "our DFT code", "known_error": "In our tests on 61 crystals, our DFT code and VASP agreed within 0.05 eV on a centre and 1 point on a share nine times in ten, but another choice of orbitals often changes a share by 10 to 60% of itself, and typically moves a centre by 0.1 eV, or by 0.3 for an early metal's d and 0.7 for a metal's p."}, "notes": ["Our DFT code projects the states on free atoms' orbitals, made orthogonal by Löwdin's method, and our own script averages over energy, so counts and shares are approximate.", "A shell's centre is the mean energy of the middle 80% of its filled states, over all its element's atoms, and its marks are the means around their 10% and 90% points. Its count includes its share of the bonds, so a formally empty shell has one too.", "Energies are from the Fermi level, and states are counted down to −17 eV. A shell may have gaps between its marks, so its centre is a mean and needn't be a level. Weight in a distant band can pull a mark far out, and the centre too.", "Densities of states are of both spins, and are converged to about 5%, except beside narrow peaks and in dips. Those at the Fermi level are averaged over about 0.1 eV, so beside a steep edge they take in its tail.", "The empty d shell of Sr is projected on for the shares, and not for the counts.", "The d shell of Sr is wide enough to take in part of the neighbours' states, so its weight at the Fermi level can be too high."], "caution": "Some of these results are doubtful; see the notes after them.", "structure": {"origin_choice": 2, "cell": {"a": 12.046, "c": 7.703}, "sites": [["Sr", "4a", 0, 0.75, 0.125], ["Mg", "4b", 0, 0.25, 0.375], ["Mg", "32i", 0.1231, 0.0502, 0.1857], ["Ga", "8d", 0, 0, 0.5]], "relaxed_in": "r²SCAN", "starting_structure": "a calculated one from the Alexandria database"}, "values": {"filled_shells": {"Ga 4s": {"electrons_per_atom": 1.7, "centre_eV": -6.46, "lower_mark_eV": -8.1, "upper_mark_eV": -2.5}, "Ga 4p": {"electrons_per_atom": 3.8, "centre_eV": -2.56, "lower_mark_eV": -4.9, "upper_mark_eV": -0.9}}, "states_at_the_fermi_level_per_eV_per_atom": 0.47, "mean_states_per_eV_per_atom_in_ranges_from_the_fermi_level": {"−1.5 to 0 eV": 0.37, "−0.3 to 0 eV": 0.35, "0 to 0.3 eV": 0.47, "0 to 1.5 eV": 0.45}, "shares_at_the_fermi_level_percent": {"Sr 4d": 17, "Ga 4p": 13, "Ga 4s": 4, "the rest": 66}, "states_at_the_fermi_level_per_eV_per_atom_of_its_element": {"Sr 4d": 0.97, "Ga 4s": 0.11, "Ga 4p": 0.37}}, "ground_state": {"method": "r²SCAN", "program": "our DFT code", "energy_above_hull_meV_per_atom": 31, "magnetic_order": "none"}, "notes_on_the_results": {"notes": ["Within 1.5 eV of the Fermi level the density of states, per eV and atom and averaged over about 0.1 eV, is highest (0.54) at +1.15 eV. Within 1.5 eV of the Fermi level it is lowest (0.24) at −0.35 eV.", "The rest of the states lies in shells that aren't named, such as most elements' outer s, or in no orbital, as between the atoms. At the Fermi level it is so large that the named shells are a poor description. Most metals' empty p shells aren't projected on, so their neighbours' counts and shares take in part of that weight."]}, "run_times": {"this_property": ["Our DFT code, r²SCAN single point with density of states, 2 runs (24 atoms, 6×6×6 k-mesh, 10×10×10 k-mesh for the density of states): 41 s to 1.8 min each on 16 vCPUs.", "Of these, the runs added for the analysis of the shells (methods run: r²SCAN) used 11 vCPU-minutes.", "Of these, the runs added for the analysis of the Fermi level (methods run: r²SCAN) used 29 vCPU-minutes.", "A calculation may also rest on runs that weren't added for it."]}}